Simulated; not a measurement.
{"formula": "ErPdSb", "space_group": "F-43m", "property": "electronic permittivity and Born charges", "method": {"name": "HSE06 perturbation theory, with the ions held, on the structure from r²SCAN", "program": "our DFT code", "known_error": "In our tests of HSE06 on 19 crystals without moments, the electronic permittivity was typically 2% from the measured one, and at worst 35% too low, but no tested crystal had 4f in the core."}, "notes": ["The indices and the reflectance, at normal incidence, hold well below the gap and above the vibrations, and the polarisability is by Clausius and Mossotti's relation.", "The structure's stability wasn't tested in HSE06.", "The values leave out spin–orbit coupling.", "The remaining notes are on the crystal's structure and ground state.", "Er is calculated as trivalent, with its 4f electrons held in the core, so their moment and levels are left out. Its PAW file is pslibrary's, regenerated with an added f projector that was set by agreement with VASP.", "The ground state's values with spin–orbit coupling are our DFT code's without it, plus the changes that VASP finds in r²SCAN, since our DFT code can't add it with our PAW files that hold 4f electrons in the core."], "caution": "Some of these results are doubtful; see the notes after them.", "structure": {"cell": {"a": 6.518}, "sites": [["Er", "4a", 0, 0, 0], ["Pd", "4c", 0.25, 0.25, 0.25], ["Sb", "4b", 0.5, 0.5, 0.5]], "relaxed_in": "r²SCAN", "starting_structure": "a calculated one from the Materials Project"}, "values": {"electronic_permittivity": 14.6, "refractive_index": 3.82, "principal_refractive_indices": [3.823, 3.823, 3.823], "birefringence": 0.0, "reflectance_below_the_gap": 0.343, "electronic_polarisability_Å3_per_formula_unit": 13.5, "electronic_permittivity_tensor": [[14.6, 0, 0], [0, 14.6, 0], [0, 0, 14.6]], "born_charges_e": [{"site": "Er", "mean": 2.58}, {"site": "Pd", "mean": -1.77}, {"site": "Sb", "mean": -0.8}]}, "ground_state": {"method": "r²SCAN", "program": "our DFT code", "energy_above_hull_meV_per_atom": 0, "magnetic_order_without_4f_moments": "none"}, "notes_on_the_results": {"notes": ["Where the gap without exact exchange is narrow or closed, as it is here, HSE06's electronic permittivity can be far off.", "The remaining notes are on the crystal's structure and ground state.", "Without spin–orbit coupling, a narrow gap in r²SCAN of a compound of Sb, Te, Hg or Tl can be too wide as well as too narrow."]}, "run_times": {"this_property": ["Our DFT code, HSE06 single point (3 atoms, 5×5×5 k-mesh): 17 s on 16 vCPUs (AMD EPYC).", "Our DFT code, HSE06 DFPT permittivity and Born charges with their ground state (3 atoms, 5×5×5 k-mesh, 8×8×8 non-uniform k-mesh for the field's response in a reduced basis, 3×3×3 k-mesh for the exact exchange in that response): 90 s on 16 vCPUs (AMD EPYC).", "Together these used 29 vCPU-minutes."]}}